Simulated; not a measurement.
{"formula": "C3H3O2N4I", "space_group": "P-1", "property": "band gap under pressure", "method": {"name": "r²SCAN+rVV10, from cells of slightly less and more volume with the shape and atoms relaxed, at 0 K", "program": "dft", "known_error": "In our tests of r²SCAN on nine mostly stiff crystals without moments, the gap's dE/d ln V was on average 1.0 eV from the measured one and its dE/dP 7 meV per GPa, though a soft crystal's error per GPa can be many times that."}, "notes": ["Its molecules, chains or layers are only weakly bound to one another, so the modulus, and any slope per GPa, is rough.", "The slopes leave out spin–orbit coupling, which can change them.", "The remaining notes are on the crystal's structure and ground state.", "In a crystal of molecules, the gap in r²SCAN+rVV10 was typically 35 to 45% narrower than by G₀W₀ in our tests."], "structure": {"cell": {"a": 6.818, "b": 7.135, "c": 7.844, "alpha": 70.89, "beta": 64.19, "gamma": 84.54}, "sites": [["C", "2i", 0.1853, 0.2748, 0.4248], ["C", "2i", 0.2441, 0.1472, 0.7389], ["C", "2i", 0.2685, 0.9533, 0.8417], ["H", "2i", 0.0144, 0.3106, 0.4867], ["H", "2i", 0.2173, 0.2106, 0.3079], ["H", "2i", 0.2914, 0.407, 0.3666], ["O", "2i", 0.2609, 0.9959, 0.1186], ["O", "2i", 0.3163, 0.702, 0.0846], ["N", "2i", 0.2278, 0.126, 0.5808], ["N", "2i", 0.2409, 0.9343, 0.5856], ["N", "2i", 0.2663, 0.8303, 0.7439], ["N", "2i", 0.2846, 0.8785, 0.0265], ["I", "2i", 0.2411, 0.4184, 0.78]], "relaxed_in": "r²SCAN+rVV10", "starting_structure": "a measured one from the Crystallography Open Database"}, "values": {"gap_slope_with_pressure_meV_per_GPa": -278, "gap_slope_with_log_volume_eV": 3.6, "least_direct_gap_slope_with_log_volume_eV": 3.59, "hydrostatic_bulk_modulus_GPa": 12.9}, "ground_state": {"method": "r²SCAN+rVV10", "program": "dft", "energy_above_hull_meV_per_atom": 571, "band_gap_eV": 2.19, "band_gap_with_spin_orbit_eV": 2.11, "magnetic_order": "none"}, "notes_on_the_results": {"notes": ["With 2% less and more volume (steps of 0.02 in ln V), and the shape and atoms relaxed, the pressure changes by +0.28 and −0.24 GPa, which is a bulk modulus of 12.9 GPa. Each 1% of volume changes a by 0.53%, b by 0.10% and c by 0.33%, and the angles too.", "The r²SCAN+rVV10 gap changes by −71 meV when squeezed and by +73 meV when stretched, so dE/d ln V is 3.60 eV and dE/dP is −278.3 meV per GPa.", "The least direct gap changes by −71 meV when squeezed and by +73 meV when stretched, so its dE/d ln V is 3.59 eV and its dE/dP is −277.8 meV per GPa."]}, "run_times": {"this_property": ["r²SCAN+rVV10 relaxation in a fixed cell, 11 runs (26 atoms, 144 k-points): from 17 s (1 step) to 2.0 min (11 steps) on 16 vCPUs, summing to 10 min.", "r²SCAN+rVV10 single point with band energies, 3 runs (26 atoms, 36 k-points, bands at 36 k-points): 6 to 16 s each on 16 vCPUs (Intel Xeon), summing to 31 s.", "Together these used 2.8 vCPU-hours."]}}